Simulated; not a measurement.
{"series": "Core levels after adsorption of MeOH on α-Al₂O₃(1-102)", "what_changes": "how the surface is ended", "about": "These values are gathered from the members' own records, and the series may have further members that aren't given here. A pair of members is compared in the methods that have both. The methods disagree on it if two put it in opposite orders, each by more than any stated margin, and it's otherwise too close to tell if one is within that margin. Signs are counted likewise. A percentage is null where the mean size is within the margin. Agreement between methods doesn't show that they're right.", "quantities": [{"quantity": "O 1s binding energy from the clean face's vacuum level, in eV", "methods_and_checks": ["Plane-wave PAW DFT in VASP 6.6.1, as the difference of total energies with and without a core hole, corrected on a surface for the hole's periodic images. Each functional takes the same structure, which r²SCAN+rVV10 in our DFT code relaxed, mostly from a learned potential's proposal. Each element's binding energies are tied to one measured line, so the functionals' agreement on their size shows little, and it's their changes between members that test them. The runs have a frozen core, and on our test molecules r²SCAN's 2p shifts of Al, Si, P and S were on average 6 to 7% larger than all-electron PySCF's, by up to 0.6 eV, and some metals' were off by as large a share or more. A small shift whose initial- and final-state parts nearly cancel can be off by a larger one. A member with unlike atoms of an element gives the sort that its note names. Unless the quantity names an element, that atom can be of another element from one member to the next, as the one that binds comes first. Outside metals each face has its own zero, its vacuum level, so a change of binding energy between faces includes that of their potentials, and spectra wouldn't show it as it stands. Members can differ in their site and coverage, and their own records have the known errors."], "members": [{"member": "bare α-Al₂O₃(1-102)", "note": "1s of O in MeOH, bonded to H and C, and to Al of the surface", "r²SCAN": 538.69, "HSE06": 538.67, "PBEsol": 538.71}, {"member": "hydroxylated α-Al₂O₃(1-102), with 4.1 terminal OH and 4.1 bridging OH per nm²", "note": "1s of O in MeOH, bonded to H and C, and to Al of the surface", "r²SCAN": 538.53, "HSE06": 538.52, "PBEsol": 538.51}], "agreement": {"margin": 0.1, "all methods": {"on_each_member's_sign": {"agree": 2, "disagree": 0}, "on_each_pair's_order": {"agree": 1, "disagree": 0}}, "HSE06 against r²SCAN": {"on_each_member's_sign": {"agree": 2, "disagree": 0}, "on_each_pair's_order": {"agree": 1, "disagree": 0}, "mean_difference": -0.015, "mean_absolute_difference_as_percent_of_the_mean_size": 0.0, "mean_absolute_difference_in_changes_between_members_as_percent_of_their_mean_size": 6.3}, "PBEsol against r²SCAN": {"on_each_member's_sign": {"agree": 2, "disagree": 0}, "on_each_pair's_order": {"agree": 1, "disagree": 0}, "mean_difference": 0.0, "mean_absolute_difference_as_percent_of_the_mean_size": 0.0, "mean_absolute_difference_in_changes_between_members_as_percent_of_their_mean_size": 25.0}}}, {"quantity": "shift from free MeOH's O bonded to H and C, in eV", "methods_and_checks": ["Plane-wave PAW DFT in VASP 6.6.1, as the difference of total energies with and without a core hole, corrected on a surface for the hole's periodic images. Each functional takes the same structure, which r²SCAN+rVV10 in our DFT code relaxed, mostly from a learned potential's proposal. Each element's binding energies are tied to one measured line, so the functionals' agreement on their size shows little, and it's their changes between members that test them. The runs have a frozen core, and on our test molecules r²SCAN's 2p shifts of Al, Si, P and S were on average 6 to 7% larger than all-electron PySCF's, by up to 0.6 eV, and some metals' were off by as large a share or more. A small shift whose initial- and final-state parts nearly cancel can be off by a larger one. A member with unlike atoms of an element gives the sort that its note names. Unless the quantity names an element, that atom can be of another element from one member to the next, as the one that binds comes first. Outside metals each face has its own zero, its vacuum level, so a change of binding energy between faces includes that of their potentials, and spectra wouldn't show it as it stands. Members can differ in their site and coverage, and their own records have the known errors."], "members": [{"member": "bare α-Al₂O₃(1-102)", "note": "1s of O in MeOH, bonded to H and C, and to Al of the surface; counted from free MeOH's O bonded to H and C", "r²SCAN": -0.41, "HSE06": -0.43, "PBEsol": -0.47}, {"member": "hydroxylated α-Al₂O₃(1-102), with 4.1 terminal OH and 4.1 bridging OH per nm²", "note": "1s of O in MeOH, bonded to H and C, and to Al of the surface; counted from free MeOH's O bonded to H and C", "r²SCAN": -0.57, "HSE06": -0.58, "PBEsol": -0.67}], "agreement": {"margin": 0.1, "all methods": {"on_each_member's_sign": {"agree": 2, "disagree": 0}, "on_each_pair's_order": {"agree": 1, "disagree": 0}}, "HSE06 against r²SCAN": {"on_each_member's_sign": {"agree": 2, "disagree": 0}, "on_each_pair's_order": {"agree": 1, "disagree": 0}, "mean_difference": -0.015, "mean_absolute_difference_as_percent_of_the_mean_size": 3.1, "mean_absolute_difference_in_changes_between_members_as_percent_of_their_mean_size": 6.3}, "PBEsol against r²SCAN": {"on_each_member's_sign": {"agree": 2, "disagree": 0}, "on_each_pair's_order": {"agree": 1, "disagree": 0}, "mean_difference": -0.08, "mean_absolute_difference_as_percent_of_the_mean_size": 16.3, "mean_absolute_difference_in_changes_between_members_as_percent_of_their_mean_size": 25.0}}}, {"quantity": "C 1s binding energy from the clean face's vacuum level, in eV", "methods_and_checks": ["Plane-wave PAW DFT in VASP 6.6.1, as the difference of total energies with and without a core hole, corrected on a surface for the hole's periodic images. Each functional takes the same structure, which r²SCAN+rVV10 in our DFT code relaxed, mostly from a learned potential's proposal. Each element's binding energies are tied to one measured line, so the functionals' agreement on their size shows little, and it's their changes between members that test them. The runs have a frozen core, and on our test molecules r²SCAN's 2p shifts of Al, Si, P and S were on average 6 to 7% larger than all-electron PySCF's, by up to 0.6 eV, and some metals' were off by as large a share or more. A small shift whose initial- and final-state parts nearly cancel can be off by a larger one. A member with unlike atoms of an element gives the sort that its note names. Unless the quantity names an element, that atom can be of another element from one member to the next, as the one that binds comes first. Outside metals each face has its own zero, its vacuum level, so a change of binding energy between faces includes that of their potentials, and spectra wouldn't show it as it stands. Members can differ in their site and coverage, and their own records have the known errors."], "members": [{"member": "bare α-Al₂O₃(1-102)", "note": "1s of C in MeOH, bonded to 3 H and O", "r²SCAN": 292.08, "HSE06": 292.11, "PBEsol": 291.97}, {"member": "hydroxylated α-Al₂O₃(1-102), with 4.1 terminal OH and 4.1 bridging OH per nm²", "note": "1s of C in MeOH, bonded to 3 H and O", "r²SCAN": 291.93, "HSE06": 291.98, "PBEsol": 291.8}], "agreement": {"margin": 0.1, "all methods": {"on_each_member's_sign": {"agree": 2, "disagree": 0}, "on_each_pair's_order": {"agree": 1, "disagree": 0}}, "HSE06 against r²SCAN": {"on_each_member's_sign": {"agree": 2, "disagree": 0}, "on_each_pair's_order": {"agree": 1, "disagree": 0}, "mean_difference": 0.04, "mean_absolute_difference_as_percent_of_the_mean_size": 0.0, "mean_absolute_difference_in_changes_between_members_as_percent_of_their_mean_size": 13.3}, "PBEsol against r²SCAN": {"on_each_member's_sign": {"agree": 2, "disagree": 0}, "on_each_pair's_order": {"agree": 1, "disagree": 0}, "mean_difference": -0.12, "mean_absolute_difference_as_percent_of_the_mean_size": 0.0, "mean_absolute_difference_in_changes_between_members_as_percent_of_their_mean_size": 13.3}}}, {"quantity": "shift from free MeOH's C bonded to 3 H and O, in eV", "methods_and_checks": ["Plane-wave PAW DFT in VASP 6.6.1, as the difference of total energies with and without a core hole, corrected on a surface for the hole's periodic images. Each functional takes the same structure, which r²SCAN+rVV10 in our DFT code relaxed, mostly from a learned potential's proposal. Each element's binding energies are tied to one measured line, so the functionals' agreement on their size shows little, and it's their changes between members that test them. The runs have a frozen core, and on our test molecules r²SCAN's 2p shifts of Al, Si, P and S were on average 6 to 7% larger than all-electron PySCF's, by up to 0.6 eV, and some metals' were off by as large a share or more. A small shift whose initial- and final-state parts nearly cancel can be off by a larger one. A member with unlike atoms of an element gives the sort that its note names. Unless the quantity names an element, that atom can be of another element from one member to the next, as the one that binds comes first. Outside metals each face has its own zero, its vacuum level, so a change of binding energy between faces includes that of their potentials, and spectra wouldn't show it as it stands. Members can differ in their site and coverage, and their own records have the known errors."], "members": [{"member": "bare α-Al₂O₃(1-102)", "note": "1s of C in MeOH, bonded to 3 H and O; counted from free MeOH's C bonded to 3 H and O", "r²SCAN": -0.42, "HSE06": -0.41, "PBEsol": -0.51}, {"member": "hydroxylated α-Al₂O₃(1-102), with 4.1 terminal OH and 4.1 bridging OH per nm²", "note": "1s of C in MeOH, bonded to 3 H and O; counted from free MeOH's C bonded to 3 H and O", "r²SCAN": -0.57, "HSE06": -0.54, "PBEsol": -0.68}], "agreement": {"margin": 0.1, "all methods": {"on_each_member's_sign": {"agree": 2, "disagree": 0}, "on_each_pair's_order": {"agree": 1, "disagree": 0}}, "HSE06 against r²SCAN": {"on_each_member's_sign": {"agree": 2, "disagree": 0}, "on_each_pair's_order": {"agree": 1, "disagree": 0}, "mean_difference": 0.02, "mean_absolute_difference_as_percent_of_the_mean_size": 4.0, "mean_absolute_difference_in_changes_between_members_as_percent_of_their_mean_size": 13.3}, "PBEsol against r²SCAN": {"on_each_member's_sign": {"agree": 2, "disagree": 0}, "on_each_pair's_order": {"agree": 1, "disagree": 0}, "mean_difference": -0.1, "mean_absolute_difference_as_percent_of_the_mean_size": 20.2, "mean_absolute_difference_in_changes_between_members_as_percent_of_their_mean_size": 13.3}}}, {"quantity": "shift from the substrate's own line, of a surface atom that the species has changed, in eV", "methods_and_checks": ["Plane-wave PAW DFT in VASP 6.6.1, as the difference of total energies with and without a core hole, corrected on a surface for the hole's periodic images. Each functional takes the same structure, which r²SCAN+rVV10 in our DFT code relaxed, mostly from a learned potential's proposal. Each element's binding energies are tied to one measured line, so the functionals' agreement on their size shows little, and it's their changes between members that test them. The runs have a frozen core, and on our test molecules r²SCAN's 2p shifts of Al, Si, P and S were on average 6 to 7% larger than all-electron PySCF's, by up to 0.6 eV, and some metals' were off by as large a share or more. A small shift whose initial- and final-state parts nearly cancel can be off by a larger one. A member with unlike atoms of an element gives the sort that its note names. Unless the quantity names an element, that atom can be of another element from one member to the next, as the one that binds comes first. Outside metals each face has its own zero, its vacuum level, so a change of binding energy between faces includes that of their potentials, and spectra wouldn't show it as it stands. Members can differ in their site and coverage, and their own records have the known errors."], "members": [{"member": "bare α-Al₂O₃(1-102)", "note": "2p3/2 of surface Al bonded to 5 O, and to O of the species", "r²SCAN": 0.1, "HSE06": 0.14, "PBEsol": 0.11}, {"member": "hydroxylated α-Al₂O₃(1-102), with 4.1 terminal OH and 4.1 bridging OH per nm²", "note": "2p3/2 of surface Al bonded to 5 O, and to O of the species", "r²SCAN": 0.24, "HSE06": 0.26, "PBEsol": 0.24}], "agreement": {"margin": 0.1, "all methods": {"on_each_member's_sign": {"agree": 1, "disagree": 0, "too_close_to_tell": 1}, "on_each_pair's_order": {"agree": 1, "disagree": 0}}, "HSE06 against r²SCAN": {"on_each_member's_sign": {"agree": 1, "disagree": 0, "too_close_to_tell": 1}, "on_each_pair's_order": {"agree": 1, "disagree": 0}, "mean_difference": 0.03, "mean_absolute_difference_as_percent_of_the_mean_size": 17.6, "mean_absolute_difference_in_changes_between_members_as_percent_of_their_mean_size": 14.3}, "PBEsol against r²SCAN": {"on_each_member's_sign": {"agree": 1, "disagree": 0, "too_close_to_tell": 1}, "on_each_pair's_order": {"agree": 1, "disagree": 0}, "mean_difference": 0.005, "mean_absolute_difference_as_percent_of_the_mean_size": 2.9, "mean_absolute_difference_in_changes_between_members_as_percent_of_their_mean_size": 7.1}}}]}